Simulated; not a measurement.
{"formula": "KLi3Ni4F12", "space_group": "Im-3", "property": "magnetic ordering temperature, exchange couplings and magnons", "method": {"name": "r²SCAN+U (U = 2.4 eV on Ni) fit to collinear orders' energies, with a classical Monte Carlo", "program": "The DFT code and UppASD 6.0.2", "known_error": "On oxides and fluorides with a U it was mostly too low, and came within a quarter of the measured ordering temperature for 7 of 9 in our first test but only 1 of 11 in a second, where it gave 0.1 to 2 times the measured one, and it was far too high for a ferromagnetic iodide."}, "notes": ["The couplings are from the energies of collinear orders, with the relaxed crystal held. 12 runs were made, in cells of up to 40 atoms. The k-meshes have 27 to 64 points.", "The magnons are from linear spin-wave theory without anisotropy.", "The Curie–Weiss temperature is much rougher than an ordering temperature, and can have the wrong sign where couplings compete.", "A coupling's neighbours are the number of such pairs that an atom of its first site has, on average.", "With the same couplings, quantum spins S would have mean-field and Curie–Weiss temperatures (S + 1)/S times as large as these classical ones.", "With a U the couplings and magnons may still be too strong. Classical spins order too low, which can hide that in the temperature.", "The remaining notes are on the crystal's structure and ground state.", "In our tests on five chlorides and bromides, the gap in r²SCAN with a U was up to 1.5 eV too narrow. We have tested no fluoride, whose gap may be several eV too narrow.", "r²SCAN+U can choose the wrong magnetic order, or give one to a crystal that really has none."], "values": {"neel_temperature_K": 83, "mean_field_temperature_K": 115, "curie_weiss_temperature_K": -116, "model_keeps_the_order": true, "magnon_bandwidth_meV": 30, "fastest_magnon_speed_km_per_s": 9.9, "mean_spins_with_what_they_induce_μB": {"Ni": 2.0}, "chief_couplings": [{"pair": "Ni–Ni", "distance_Å": 3.77, "neighbours": 6, "spins": "opposed", "J_meV": -4.99}, {"pair": "Ni–Ni", "distance_Å": 5.33, "neighbours": 6, "spins": "parallel", "J_meV": -0.03}, {"pair": "Ni–Ni", "distance_Å": 5.33, "neighbours": 6, "spins": "parallel", "J_meV": 0.0}, {"pair": "Ni–Ni", "distance_Å": 7.54, "neighbours": 6, "spins": "parallel", "J_meV": 0.01}]}, "structure": {"cell": {"a": 7.539}, "sites": [["K", "2a", 0, 0, 0], ["Li", "6b", 0, 0.5, 0.5], ["Ni", "8c", 0.25, 0.25, 0.25], ["F", "24g", 0, 0.1805, 0.3125]], "relaxed_in": "r²SCAN+U (U = 2.4 eV on Ni)", "starting_structure": "a calculated one from the Alexandria database"}, "ground_state": {"method": "r²SCAN+U", "program": "dft", "energy_above_hull_meV_per_atom": 26, "magnetic_order": "antiferromagnetic"}, "notes_on_the_results": {"notes": ["They are fitted to E = −Σ J e·e over pairs of unit vectors, so a positive J favours parallel spins. There are 6 couplings, out to 7.5 Å, which take in those of longer bonds. Of the couplings, 2 are too small to tell from none, and taken as none. The fit misses the energies by 0.00 meV per spin, where those energies span 30 meV per spin.", "All of one atom's couplings add up to: Ni +29.8 meV. In such a sum each counts as positive where it favours this order. In the model, parallel spins lie 30 meV per spin above this order, with the structure held.", "In the model this order is stable against every small turn, so no spiral, canting or other order lies lower."]}, "run_times": {"this_property": ["r²SCAN+U single point, 3 runs (spin-polarised): from 21 s (20 atoms, 4×4×4 k-mesh) to 35 s (40 atoms, 3×3×3 k-mesh) on 4 vCPUs (Intel Xeon), summing to 84 s.", "r²SCAN+U single point, 9 runs (spin-polarised): from 14 s (20 atoms, 4×4×4 k-mesh) to 78 s (40 atoms, 30 k-points) on 16 vCPUs, summing to 4.8 min.", "UppASD, classical Heisenberg Monte Carlo temperature scan with the model's ground state and spin waves (8 spins and 96 couplings per cell, supercells of some thousands of spins): 23 s on 16 vCPUs (AMD EPYC).", "Together these used 88 vCPU-minutes."]}}